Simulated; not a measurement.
{"formula": "MoSeS", "space_group": "R3m", "property": "pair of antisites", "of": {"defect": "S and Se on each other's sites", "charge": 0}, "method": {"name": "r²SCAN+rVV10 supercell, relaxed in a fixed cell", "program": "dft", "known_error": "It wasn't checked against measurement; in our tests larger cells changed it by up to 0.52 eV, and may change it by more where the two atoms aren't neighbours or leave their sites."}, "notes": ["Two nearby atoms of unlike elements, from among S and Se, were exchanged in a supercell of 75 atoms that repeats every 11.3 Å, and all atoms were relaxed in the fixed cell.", "Only the neutral defect was calculated, though in a crystal with a gap a charged one may cost less."], "caution": "Some of these results are doubtful; see the notes after them.", "values": {"energy_to_exchange_two_nearby_atoms_eV": -0.05}, "structure": {"cell": {"a": 3.24, "c": 19.014}, "sites": [["Mo", "3a", 0, 0, 0], ["Se", "3a", 0, 0, 0.4223], ["S", "3a", 0, 0, 0.2534]], "relaxed_in": "r²SCAN+rVV10", "starting_structure": "a calculated one from the Open Quantum Materials Database"}, "ground_state": {"method": "r²SCAN+rVV10", "program": "dft", "energy_above_hull_meV_per_atom": 7, "magnetic_order": "none"}, "notes_on_the_results": {"notes": ["The cheapest pair is S–Se (3.64 Å), whose exchange takes −0.05 eV. Since that is below zero, the crystal is lower with some atoms exchanged than in this order.", "The mean distance to the atoms that were nearest to each site goes from 2.41 to 2.53 Å with Se on S's site (3 Mo) and from 2.52 to 2.40 Å with S on Se's site (3 Mo).", "The crystal's gap in r²SCAN+rVV10 is 0.93 eV, and the swap leaves no level deep in it, and no free electrons or holes.", "A learned potential (PET-OMat) gave DFT its first guesses, and found no other low minimum by pushing the atoms around this pair, leaving aside any in which it goes back. Also relaxed: S–Se (3.21 Å), 0.01 eV higher. The relaxation kept any symmetry that the pair has, which may be all that stops its atoms from going back.", "The remaining notes are on the crystal's structure and ground state.", "At its size, the gap in r²SCAN+rVV10 is typically 20 to 40% too narrow, by our tests, and can be under half the real one."]}, "run_times": {"this_property": ["The learned potential PET-OMat, relaxations of a supercell with an antisite pair (75 atoms, 2 defect positions): 32 s on 16 vCPUs (Intel Xeon).", "r²SCAN+rVV10 relaxation in a fixed cell, 3 runs (75 atoms, 2×2×2 k-mesh): from 32 s to 54 s (both of those: 5 steps) on 16 vCPUs (AMD EPYC), summing to 2.3 min.", "r²SCAN+rVV10 single point, 6 runs (75 atoms): from 42 s (2×2×2 k-mesh, spin-polarised) to 89 s (32 k-points) on 16 vCPUs (AMD EPYC), summing to 6.0 min.", "r²SCAN+rVV10 single point, 2 runs (3 atoms): 6 s (200 k-points) and 8 s (800 k-points) on 4 vCPUs (AMD EPYC).", "Together these used 2.4 vCPU-hours.", "Its runs, timed or not, include those on the perfect crystal."]}}